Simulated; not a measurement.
{"formula": "Sc12RhIn3", "space_group": "P4/mmm", "property": "a calculation that gave no result", "of": {"calculation": "magnetocrystalline anisotropy", "settings": {"functional": "r2SCAN", "self-consistent": false}}, "method": {"name": "magnetocrystalline anisotropy, for the crystal as relaxed in r²SCAN", "program": "dft"}, "notes": ["The remaining notes are on the crystal's structure and ground state.", "r²SCAN can give a metal moments that are too large, or that the real one lacks, and can choose the wrong order."], "caution": "The crystal's structure or ground state is in some doubt; see the notes after the results.", "structure": {"cell": {"a": 4.569, "c": 17.143}, "sites": [["Sc", "1a", 0, 0, 0], ["Sc", "1b", 0, 0, 0.5], ["Sc", "2g", 0, 0, 0.2384], ["Sc", "4i", 0, 0.5, 0.1061], ["Sc", "4i", 0, 0.5, 0.3694], ["Rh", "1c", 0.5, 0.5, 0], ["In", "1d", 0.5, 0.5, 0.5], ["In", "2h", 0.5, 0.5, 0.2398]], "relaxed_in": "r²SCAN", "starting_structure": "a calculated one from the Alexandria database"}, "ground_state": {"method": "r²SCAN", "program": "dft", "energy_above_hull_meV_per_atom": 80, "magnetic_order": "ferromagnetic", "kind_of_order_is_decided_in_this_method": false}, "notes_on_the_results": {"notes": ["The anisotropy is not settled, since the spins' response to spin–orbit coupling could not be solved.", "The remaining notes are on the crystal's structure and ground state.", "The magnetic order is undecided, since the lowest states are too close to rank with confidence."]}, "run_times": {"this_calculation": ["r²SCAN single point with force-theorem magnetic anisotropy, stopped by an error (16 atoms, 128 k-points, spin-polarised): 45 s on 16 vCPUs (AMD EPYC)."]}}